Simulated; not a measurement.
{"formula": "La3AgSiSe7", "space_group": "P6_3", "property": "electric field gradients and quadrupole couplings", "method": {"name": "r²SCAN", "program": "dft", "known_error": "In our tests on 74 crystals, 83 quadrupole couplings of various elements lay typically 10% from the measured ones, and within 25% four times in five, though small ones can be far off."}, "notes": ["The gradients are for atoms at rest. Vzz is the tensor's principal value of largest size. A coupling is the size of eQVzz/h, for the isotope's tabulated quadrupole moment Q (Stone, IAEA, INDC(NDS)-0833, 2021). A site's number counts its element's sites in the structure's order.", "The remaining notes are on the crystal's structure and ground state.", "r²SCAN puts Cu's and Ag's filled d levels too high, so such a compound's gap is typically 0.6 to 1.1 eV too narrow, and can close."], "caution": "Some of these results are doubtful; see the notes after them.", "values": {"sites": {"Ag": {"Vzz_1e21_V_per_m2": 15.3, "asymmetry": 0.0}, "La": {"Vzz_1e21_V_per_m2": -6.71, "asymmetry": 0.83, "Vzz_axis": "at 24° to its shortest bond (to Se)", "isotope": "139La", "quadrupole_coupling_size_MHz": 33.4, "highest_NQR_line_MHz": 6.64}, "Si": {"Vzz_1e21_V_per_m2": -0.86, "asymmetry": 0.0}, "Se1": {"Vzz_1e21_V_per_m2": 24.7, "asymmetry": 0.0}, "Se2": {"Vzz_1e21_V_per_m2": 8.12, "asymmetry": 0.51}, "Se3": {"Vzz_1e21_V_per_m2": 25.4, "asymmetry": 0.07}}}, "structure": {"cell": {"a": 10.9, "c": 6.103}, "sites": [["Ag", "2a", 0, 0, 0], ["La", "6c", 0.1247, 0.3578, 0.4606], ["Si", "2b", "1/3", "2/3", 0.8696], ["Se", "2b", "1/3", "2/3", 0.2381], ["Se", "6c", 0.0916, 0.266, 0.9745], ["Se", "6c", 0.1125, 0.5884, 0.7249]], "relaxed_in": "r²SCAN", "starting_structure": "a measured one from the Crystallography Open Database"}, "ground_state": {"method": "r²SCAN", "program": "dft", "energy_above_hull_meV_per_atom": 0, "magnetic_order": "none"}, "notes_on_the_results": {"notes": ["Where the asymmetry is near 1, Vzz's sign and axis say little.", "The remaining notes are on the crystal's structure and ground state.", "Its volume ends 8% larger than in the measured structure from which it began, which is beyond the usual error."]}, "run_times": {"this_property": ["r²SCAN single point with electric field gradients (24 atoms, 96 k-points): 19 s on 16 vCPUs (AMD EPYC)."]}}